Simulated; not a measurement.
{"fragment": "CH3CH2CH3", "formula": "C3H8", "face": "θ-CuAl₂(001)", "about": "Part of a network of reactions for the thermal atomic layer deposition of CuAl2 on itself. The slab was cut from the crystal at rev-vdW-DF2's lattice (a = 6.044, c = 4.870 Å), and is 7.1 Å thick, with its lowest 55% of atoms held and Al outermost. In rev-vdW-DF2 it had the lowest surface energy of 29 endings of 9 low-index faces that aren't polar, each in its smallest cell, at chemical potentials midway between those of the film's equilibria with its two neighbouring solids. In rev-vdW-DF2's tests of this slab with Cl, CO and an adatom, a finer k-mesh than the energies' moved an energy of adsorption by up to 0.07 eV (5.8%), a wider cell (where the site was the same) by 0.02 eV (1.8%), and more held layers by 0.10 eV (8.0%), where the percentages are of those energies' mean size. The film is taken to be this form of the crystal, though it may grow in another, or be amorphous.", "method": "Plane-wave PAW DFT. rev-vdW-DF2 made the structures and vibrations, from starts that learned potentials proposed, and r²SCAN+rVV10, optB88-vdW and RPBE are single points on those structures. optB88-vdW is close kin to rev-vdW-DF2, so their agreement shows little, and RPBE has no dispersion, so it binds large fragments too weakly. A star marks what is adsorbed. Each fragment is alone in its cell on a clean face, where a film that grows is crowded and rough. Energies are electronic, with no zero-point energy unless they say so. The slab is Al64Cu24, with its lowest 48 atoms held, in a cell of 1.46 nm² by 25 Å, with a dipole correction. Its k-mesh is 3×3 for structures and 3×3 for energies, which are extrapolated from a Gaussian smearing of 0.2 eV. Each energy had a search for lower electronic states. rev-vdW-DF2's also tested for a magnet, and the other methods have spin only where it found one. Free molecules and solids were relaxed in rev-vdW-DF2 too, in cells and meshes of their own, and each method has one cutoff for them and the slab. Atoms count as bonded within 1.22 times the sum of their covalent radii plus 0.1 Å, and hollows of different stacking aren't told apart. Wavenumbers are with the slab held still, so by the reduced mass the stretch of a bond to one of its atoms is too low, by up to about half where that atom is much the lighter.", "search": "The learned potential PET-MAD relaxed 112 starts, which were made by docking it at random sites. It then tried 64 changes to the lowest. Another learned potential relaxed 144 more starts. DFT relaxed 5 of the proposed structures.", "known_errors": ["Against 9 binding energies of H, O and small molecules on Ru, Rh and Ir, derived from measurements, the mean absolute error was 0.33 eV (29% of the mean size) in rev-vdW-DF2, 0.49 (43%) in r²SCAN+rVV10, 0.33 (29%) in optB88-vdW and 0.29 (25%) in RPBE. In rev-vdW-DF2, all of them were too strong. RPBE's error is mostly that of NH₃ and two alkanes, which it binds too weakly or not at all. In rev-vdW-DF2, 7 differences between them of over 0.2 eV (0.61 on average) were 25% off, and 100% had the right sign. So rev-vdW-DF2 missed our pass mark (0.2 eV and 25%, with differences under 50% off and 85% right in sign). Trends between faces are barely tested. No measured case had a halogen, a precursor or a large ligand, or was on Mo or a compound.", "A random 75 early fragments were searched again, about three times as hard and from another seed. In rev-vdW-DF2 that found a state over 0.1 eV lower (3% of a mean formation energy) in 6 of them, by at most 0.8 eV. The larger ones among them had had about 50 to 65 starts on PET-MAD, where later ones have 112."], "adsorption_energy_eV": {"reaction": "CH3CH2CH3(g) → CH3CH2CH3*", "rev-vdW-DF2": -0.28, "r²SCAN+rVV10": -0.27, "optB88-vdW": -0.35, "RPBE": 0.12, "range": "0.47 eV, 184% of their mean size (0.08 eV without RPBE)", "signs": "differ, but only by RPBE's"}, "formation_energy_eV": {"reaction": "3 CH4(g) → CH3CH2CH3* + 2 H2(g)", "rev-vdW-DF2": 1.05, "r²SCAN+rVV10": 1.24, "optB88-vdW": 0.99, "RPBE": 1.72, "range": "0.73 eV, 58% of their mean size (0.25 eV without RPBE)", "signs": "agree"}, "desorption": {"about": "Whole, by detailed balance with an ideal gas, assuming that every collision sticks with no barrier, on 15 sites a nm². It may react sooner. The adsorbate's atoms vibrate harmonically on a rigid slab, with imaginary modes and those under 50 cm⁻¹ raised to that, which understates the entropy of what is loosely bound.", "°C": [200, 300, 400], "rev-vdW-DF2_zero_point_change_on_adsorbing_eV": 0.0, "free_energy_of_adsorption_at_10_Pa_eV": {"rev-vdW-DF2": [0.78, 0.99, 1.2], "r²SCAN+rVV10": [0.79, 1.0, 1.21], "optB88-vdW": [0.72, 0.93, 1.13]}, "log10_rate_constant_per_s": {"rev-vdW-DF2": [12.4, 12.7, 13.0], "r²SCAN+rVV10": [12.5, 12.8, 13.0], "optB88-vdW": [11.7, 12.2, 12.5], "range": [0.8, 0.6, 0.5]}, "unbound_at_this_structure_or_too_weakly_bound_for_a_rate_in": ["RPBE"]}, "in_rev-vdW-DF2": {"bonded": "no bond to the slab", "bonds_to_the_slab_Å": "none, and the nearest contact is 2.80 Å", "own_bonds_Å": {"C1–C5": 1.53, "C5–C8": 1.53}, "bader_charge_e": -0.07, "bader_charges_e": {"C1": 0.02, "C5": 0.06, "C8": 0.02}, "work_function_eV": {"clean": 4.06, "with_it": 3.95}, "largest_move_of_a_slab_atom_Å": 0.03, "wavenumbers_cm-1": "18i 41 52 65 74 87 225 274 362 719 862 876 902 1041 1141 1163 1260 1313 1348 1367 1422 1430 1438 1448 1453 2854 2910 2912 2940 2971 2980 2994 2998", "structure_Å": "C1 0.00 0.00 3.67; H2 0.33 0.40 4.64; H3 -1.08 0.20 3.58; H4 0.52 0.57 2.88; C5 0.31 -1.49 3.56; H6 -0.22 -2.05 4.35; H7 -0.08 -1.88 2.60; C8 1.81 -1.79 3.65; H9 2.36 -1.26 2.85; H10 2.02 -2.86 3.54; H11 2.23 -1.45 4.61"}, "run_times": ["a search for a fragment's poses with the learned potential PET-MAD (99 atoms): 417 s on 16 vCPUs (AMD EPYC).", "relaxations with a learned potential, and not DFT (99 atoms): 19 s on one shared H100.", "rev-vdW-DF2 relaxation of a slab, 6 runs (88 to 99 atoms): 45 to 313 s each on 16 vCPUs (AMD EPYC).", "rev-vdW-DF2 single point on a slab, with a search for lower electronic states, 3 runs (88 to 99 atoms): 29 to 243 s each on 16 vCPUs (AMD EPYC).", "r²SCAN+rVV10 single point on a slab, with a search for lower electronic states, 2 runs (88 to 99 atoms): 112 to 120 s each on 16 vCPUs (AMD EPYC).", "optB88-vdW single point on a slab, with a search for lower electronic states, 2 runs (88 to 99 atoms): 32 to 48 s each on 16 vCPUs (AMD EPYC).", "RPBE single point on a slab, with a search for lower electronic states, 2 runs (88 to 99 atoms): 31 to 34 s each on 16 vCPUs (AMD EPYC).", "rev-vdW-DF2 force constants of an adsorbate by finite differences in the DFT code, 2 runs (99 atoms): 779 to 999 s each on 16 vCPUs (AMD EPYC)."]}